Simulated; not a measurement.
{"formula": "PbSe", "space_group": "Fm-3m", "property": "the gap in a hybrid whose exact exchange follows the crystal's screening at every distance", "method": {"name": "a range-separated dielectric-dependent hybrid, starting from the crystal as relaxed in r²SCAN+rVV10", "program": "dft", "run_in": "DD-RSH-CAM", "by_quantity": ["band gap: DD-RSH-CAM; without spin–orbit coupling, which may invert its bands"], "in_general": "DD-RSH-CAM (Chen et al., 2018, Phys. Rev. Materials 2, 073803) has full exact exchange at short range, and at long range a share 1/ε∞, by r²SCAN. Elements beyond Ni bring spin–orbit coupling, except beside some lanthanides. Zero-point motion is omitted. On 37 semiconductors without O or Cu, at measured cells, its mean error was 0.16 eV, and plain HSE06's 0.22. Many oxides' gaps are 0.5 to 1 eV too wide. The DFT code gives the permittivity, the screening and the levels. Our own scripts fit the range, and find the band edges, taking levels between the k-mesh's points from a like hybrid of shorter range."}, "notes": ["The share at long range is the inverse of the electronic permittivity, which by perturbation theory in r²SCAN is 17.6."], "caution": "Some of these results are doubtful; see the notes after them.", "values": {"band_gap_by_DD-RSH-CAM_in_eV": null, "excess_of_the_least_direct_gap_over_the_band_gap_by_DD-RSH-CAM_in_eV": null, "electronic_permittivity_by_r²SCAN": 17.58, "inverse_range_of_the_screening_in_Å⁻¹": 1.19}, "structure": {"cell": {"a": 6.14}, "sites": [["Pb", "4a", 0, 0, 0], ["Se", "4b", 0.5, 0.5, 0.5]], "relaxed_in": "r²SCAN+rVV10", "starting_structure": "a measured one from the Crystallography Open Database"}, "notes_on_the_results": {"notes": ["The DFT code calculated the crystal as relaxed in r²SCAN+rVV10, with no atom moved, and made its orbitals self-consistent in the dielectric-dependent hybrid DD-RSH-CAM. Here its share of exact exchange falls from 100% at short range to 5.7% at long range, and the rest is PBE's. The share is half way down when two electrons are 0.40 Å apart.", "The inverse range, μ = 1.19 Å⁻¹, is fitted to the screening, as calculated at 258 wavevectors in the random-phase approximation on r²SCAN's bands.", "Band gap in DD-RSH-CAM, without spin–orbit coupling: 0.53 eV, direct, at L.", "The gap with the coupling isn't given. The coupling leaves r²SCAN with a gap of only 0.05 eV, so this calculation can't rule out that it inverts the bands, which this hybrid would misjudge."]}, "run_times": {"this_calculation": ["r²SCAN DFPT permittivity and Born charges with their ground state (2 atoms, 9×9×9 k-mesh, 12×12×12 non-uniform k-mesh for the field's response in a reduced basis): 42 s on 4 vCPUs (Intel Xeon).", "RPA@r²SCAN dielectric matrix at one q-point with its ground state (2 atoms, 2×2×2 k-mesh, 519 empty bands, 150 eV screening cutoff): 4 s on 4 vCPUs (Intel Xeon).", "DD-RSH-CAM single point (2 atoms, 6×6×6 k-mesh): 5 s on 16 vCPUs (Intel Xeon).", "r²SCAN+SOC single point with band energies (2 atoms, 6×6×6 k-mesh, with a search for the band edges over many further k-points): 13 s on 4 vCPUs (Intel Xeon).", "Together these used 5.3 vCPU-minutes."]}}